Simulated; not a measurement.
{"formula": "Cs5AmO6", "space_group": "C2/m", "property": "refractive index and optical absorption", "method": {"name": "r²SCAN by independent particles, moved to HSE06's gap, without excitons, local fields, phonons or spin–orbit coupling", "program": "dft", "known_error": "We have no test on magnets, and in our tests on 54 other crystals with direct gaps over 1.2 eV, it missed the refractive index measured below the gap by 3% on average."}, "notes": ["Spin–orbit coupling, which is left out, splits a partly filled f shell, and may change the gap and this spectrum markedly.", "The onsets share the error of HSE06's gap. We have no test on such magnets, and in our tests on four magnetic dioxides of actinides HSE06 missed the measured gap by 0.3 eV on average.", "Coordinates of k are in the reciprocal axes of the conventional cell.", "The remaining notes are on the crystal's structure and ground state.", "Nearly all the compounds of Am from which the hull is built are copies of like elements' compounds, so a missing competing phase is likelier than usual.", "A partly filled 5f shell has several states in r²SCAN, and a calculation can end in one that is up to 0.1 eV per atom above the lowest, with another gap and another ranking of the magnetic orders. In our tests against measurement, r²SCAN bound trivalent americium too weakly, by about 0.8 eV for each Am atom, and tetravalent by 0.4. So it can make americium divalent where it really isn't.", "r²SCAN puts the filled 5f levels of americium too high and the empty ones too low, so the real gap may be much wider than r²SCAN's, as it was by 1.5 to 2 eV in our tests of three dioxides.", "r²SCAN can choose the wrong magnetic order, or give one to a crystal that really has none."], "caution": "Some of these results are doubtful; see the notes after them.", "values": {"refractive_index_at_long_wavelengths": 1.95, "electronic_permittivity": 3.79, "refractive_index_at_589_nm": 1.83, "refractive_index_at_589_nm_by_polarisation": {"at 19° from a": 1.78, "along b": 1.8, "at 39° from c": 1.9}, "birefringence_at_long_wavelengths": 0.019, "birefringence_at_589_nm": 0.12, "abbe_number": null, "onset_of_direct_absorption_at_1_per_μm_eV": 1.98, "onset_above_band_gap_eV": 0.09, "onset_of_direct_absorption_at_10_per_μm_eV": 2.91, "direct_absorption_at_589_nm_per_μm": 2.2, "efficiency_of_an_ideal_solar_cell_0.5_μm_thick_by_direct_absorption_percent": 8.2}, "structure": {"cell": {"a": 7.108, "b": 12.308, "c": 6.861, "beta": 109.79}, "sites": [["Cs", "2a", 0, 0, 0], ["Cs", "4g", 0, 0.335, 0], ["Cs", "4h", 0, 0.1664, 0.5], ["Am", "2d", 0, 0.5, 0.5], ["O", "4i", 0.3304, 0, 0.6898], ["O", "8j", 0.1769, 0.3849, 0.682]], "relaxed_in": "r²SCAN", "starting_structure": "a guess, made by putting other elements into another crystal's structure, with its cell estimated from like compounds, by learned potentials and a fit to DFT's volumes"}, "ground_state": {"method": "r²SCAN", "program": "dft", "energy_above_hull_meV_per_atom": 0, "magnetic_order": "ferromagnetic", "kind_of_order_is_decided_in_this_method": false}, "notes_on_the_results": {"notes": ["Every transition is moved up by 1.38 eV, which makes the least direct gap 1.98 eV, as in HSE06. The band gap in HSE06 is 1.88 eV, and without phonons nothing is absorbed between the two.", "The transition across r²SCAN's least direct gap, at the zone-boundary point k = (0, 1, 0), is forbidden or nearly so: its Kane energy 2|p|²/m is under 0.01 eV. No transition at that point up to 3.0 eV higher has a mean Kane energy of 1 eV.", "Up to 9 eV, the mean ε₂, smoothed by 0.1 eV, has 6 peaks, of which the lowest in energy and the most prominent are 2.4 at 3.0 eV, 1.9 at 4.3 eV, 4.1 at 5.6 eV and 4.1 at 6.4 eV.", "Light of 589 nm lies above the direct gap, so the index there is the real part of a complex one, which we haven't tested and which can change fast with the wavelength. The mean index rises by 0.0121 from 656 to 486 nm, for an Abbe number of 68.7, which doesn't count, since the crystal absorbs at or near those wavelengths.", "Sunlight (AM1.5G) offers 17.4 mA/cm² above the band gap of 1.88 eV, of which a film 500 nm thick on a mirror, with no reflection at its front, absorbs 5.7 by direct transitions. With only the radiative loss of a perfect absorber with that gap, a film's efficiency would be 8.2%. That is as uncertain as the absorption near the edge.", "The shift exceeds the gap that it corrects, so the strength of the absorption near the edge is uncertain. Where that absorption is strong, the index is uncertain too, even at long wavelengths. In a magnet one shift for all transitions is crude, and those within an ion's own shell, which colour many such crystals, are missing. With Am, spin–orbit coupling could lower the edge by anything from almost nothing to about 1.2 eV, and no value from this spectrum is corrected for that. If p, d or f levels of Am form a band edge, spin–orbit coupling mixes them, which can brighten a weak or forbidden transition, though not one that parity forbids. r²SCAN misplaces the f levels of Am, so the transitions from or to them are unreliable.", "The remaining notes are on the crystal's structure and ground state.", "The ground state's moments on americium are the spins alone, without the orbital moments that spin–orbit coupling brings. The real moments on americium, and their order, may be quite different, or they may vanish.", "The magnetic order is undecided, since the lowest states are too close to rank with confidence.", "The gap depends on the order: in r²SCAN and on the same k-points, another state, with opposed spins and no net moment, has a gap that is 0.08 eV wider.", "Spin–orbit coupling takes the ground state's largest spin moment from 2.48 to 0.23 μB."]}, "run_times": {"this_property": ["HSE06 single point with band energies (12 atoms, 3×3×3 k-mesh, bands at 8 k-points, spin-polarised): 9.2 min on 16 vCPUs (Intel Xeon).", "PBEsol+U single point, 5 runs (12 atoms, 12 k-points, spin-polarised): 13 to 75 s each on 4 vCPUs (Intel Xeon), summing to 2.9 min.", "PBEsol+U search for the lowest filling of the orbitals (12 atoms, 12 k-points, spin-polarised, light settings): 1.9 min on 4 vCPUs (Intel Xeon).", "HSE06 single point (12 atoms, 3×3×3 k-mesh, spin-polarised): 3.2 min on 16 vCPUs (AMD EPYC).", "r²SCAN single point with independent-particle optics, 2 runs (12 atoms, 162 k-points, spin-polarised): 82 s (1 k-point for the optics, 30 empty bands) and 9.0 min (65 empty bands, k·p interpolation between the k-points) on 16 vCPUs (Intel Xeon).", "Together these used 6.4 vCPU-hours."]}}